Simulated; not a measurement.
{"formula": "V4CoAuC2", "space_group": "P-6m2", "property": "relaxed structure and formation energy", "method": {"name": "r²SCAN", "program": "dft", "known_error": "On magnetic metals in our tests, it missed measured formation enthalpies by 0.08 eV per atom and volumes by 2% on average. Its competing phases and elements may have used any of our builds. Put on one zero, their energies agreed within 0.13 meV per atom in nine of ten, but about one magnetic run in fifty ended in another state."}, "notes": ["A learned potential took the relaxation's first steps, and DFT finished it. No distortion of lower symmetry was looked for, except any that an order of spins or orbitals brings, so the crystal may be unstable against one.", "The values with spin–orbit coupling rest on a further run, with no atom moved and the spins started along c. All the others leave it out.", "The hull is built from a list of measured and predicted phases of these elements, in the same method. Most of those were relaxed by a learned potential and then loosely by DFT, which in a few left the potential's cell as it was.", "In our tests the cohesive energies of 22 transition metals missed by 0.4 eV per atom on average, and a compound carries its elements' errors in proportion.", "The states at the Fermi level are averaged over about 0.1 eV.", "A label such as V1 counts that element's sites, in the structure's order.", "Our list of phases has no other structure of this formula, so none was compared.", "r²SCAN puts the magnetic metals Cr, Fe and Co too low in energy beside many of their compounds, so one that has been made can seem unstable, most of all where that element is among its competing phases. In our tests, the formation energies of CoSb, Co₂P, Zr₂Co, HfCo₂, FeGe, FeSi and Cr₃Si lay about 0.1 to 0.2 eV per atom above measured ones, but those of Pt's alloys with Cr or Fe (CrPt₃, FePt, FePt₃ and Fe₃Pt) lay about as far below.", "r²SCAN can give a metal moments that are too large, or that the real one lacks, and can choose the wrong order."], "values": {"formation_energy_eV_per_atom": -0.35, "energy_above_hull_meV_per_atom": 90, "cohesive_energy_eV_per_atom": 5.61, "band_gap_eV": 0.0, "states_at_fermi_level_per_eV_per_atom": 0.7, "unenhanced_sommerfeld_coefficient_mJ_per_K2_per_mol_of_atoms": 1.66, "density_g_per_cm3": 8.61, "volume_Å3_per_atom": 11.67, "magnetic_order": "antiferromagnetic", "kind_of_order_is_decided_in_this_method": true, "net_moment_μB_per_formula_unit": 0.0, "formation_energy_with_spin_orbit_eV_per_atom": -0.358, "band_gap_with_spin_orbit_eV": 0.0, "states_at_fermi_level_with_spin_orbit_per_eV_per_atom": 0.7, "dimensions_of_bonding": 3, "is_polar": false, "nearest_neighbours_Å": {"V–C": 1.99, "V–Co": 2.59, "V–Au": 2.81}, "neighbours": {"V1": "3 C at 1.99 Å, 9 V (3 at 2.78 and 6 at 2.89 Å) and 3 Au at 2.81 Å", "V2": "3 C at 2.01 Å, 3 Co at 2.59 Å and 9 V (3 at 2.78 and 6 at 2.89 Å)", "Co": "6 V at 2.59 Å and 6 Co at 2.89 Å [anticuboctahedron]", "Au": "6 V at 2.81 Å and 6 Au at 2.89 Å [anticuboctahedron]", "C": "6 V (3 at 1.99 and 3 at 2.01 Å) [CV₆ octahedron]"}, "lowest_mixture_of_other_formulas": [{"formula": "V2C", "space_group": "Pnma", "share_of_atoms": 0.516, "formation_energy_eV_per_atom": -0.572, "structure_is_by_analogy": true}, {"formula": "VAu2", "space_group": "Immm", "share_of_atoms": 0.188, "formation_energy_eV_per_atom": -0.168, "structure_is_from": "the Materials Project"}, {"formula": "V6C5", "space_group": "P3_112", "share_of_atoms": 0.172, "formation_energy_eV_per_atom": -0.662, "structure_is_from": "the Materials Project"}, {"formula": "Co", "share_of_atoms": 0.125}], "energy_above_that_mixture_meV_per_atom": 90}, "structure": {"cell": {"a": 2.887, "c": 12.934}, "sites": [["V", "2g", 0, 0, 0.325], ["V", "2h", "1/3", "2/3", 0.1533], ["Co", "1a", 0, 0, 0], ["Au", "1d", "1/3", "2/3", 0.5], ["C", "2i", "2/3", "1/3", 0.2402]], "relaxed_in": "r²SCAN", "before_relaxation": {"source": "a calculated one from the Open Quantum Materials Database", "space_group": "P-6m2", "cell": {"a": 2.885, "c": 12.911}, "sites": [["V", "2g", 0, 0, 0.3227], ["V", "2h", "1/3", "2/3", 0.1489], ["Co", "1a", 0, 0, 0], ["Au", "1d", "1/3", "2/3", 0.5], ["C", "2i", "2/3", "1/3", 0.2369]]}}, "notes_on_the_results": {"notes": ["Through its 3 C, each V shares edges with 3 V, and corners with 9 V (V–C–V 92 to 179°). That count leaves out Co and Au.", "The formation energy is relative to bcc V, ferromagnetic fcc Co (lower in r²SCAN than its usual form), fcc Au and graphite.", "The V₂C in the mixture lies 9 meV per atom below a measured form, which is in space group Pbcn (COD 1533881)."]}, "run_times": {"relaxation_and_ground_state": ["The learned potential PET-OMat, first guess at the structure, which DFT may not use (8 atoms): 10 s on 4 vCPUs (AMD EPYC).", "r²SCAN single point, 11 runs (8 atoms): from 15 s (588 k-points, light settings) to 69 s (588 k-points, spin-polarised, light settings) on 4 vCPUs (Intel Xeon), summing to 6.6 min.", "r²SCAN single point, 8 runs (spin-polarised): from 13 s (16 atoms, 392 k-points, light settings) to 69 s (16 atoms, 600 k-points) on 16 vCPUs, summing to 5.2 min.", "r²SCAN relaxation, 2 runs (spin-polarised): 9 s (8 atoms, 507 k-points, 6 steps) and 41 s (16 atoms, 216 k-points, 5 steps) on 16 vCPUs.", "r²SCAN single point with band energies (16 atoms, 600 k-points, bands at 214 k-points, spin-polarised): 1.8 min on 16 vCPUs (Intel Xeon).", "r²SCAN single point with density of states (16 atoms, 120 k-points, 960-point k-mesh for the density of states, spin-polarised): 57 s on 16 vCPUs (Intel Xeon).", "r²SCAN+SOC single point with density of states (16 atoms, 120 k-points, 960-point k-mesh for the density of states): 2.5 min on 16 vCPUs (Intel Xeon).", "Together these used 3.5 vCPU-hours."]}}